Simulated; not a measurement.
{"formula": "TlMnScBr6", "space_group": "P-31c", "property": "electric field gradients and quadrupole couplings", "method": {"name": "r²SCAN+U+rVV10 (U = 1.7 eV on Mn)", "program": "dft", "known_error": "In our tests on 74 crystals, none a known magnet or with a U, 83 quadrupole couplings lay typically 10% from the measured ones, but small ones can be far off, and in four salts with nearly degenerate d orbitals Fe's Mössbauer splittings were mostly 1.6 to 3 times too large."}, "notes": ["The gradients are for atoms at rest. Vzz is the tensor's principal value of largest size. A coupling is the size of eQVzz/h, for the isotope's tabulated quadrupole moment Q (Stone, IAEA, INDC(NDS)-0833, 2021).", "Spin–orbit coupling is left out, which can move the gradients at and beside Tl. In our tests it moved some heavy elements' by next to nothing, and Bi's in Bi₂Se₃ by over half.", "We haven't compared a gradient at Tl with measurement, so the known error doesn't cover it.", "The gradients are those of the magnetic state, whose order, uneven filling of the orbitals or slight distortion can give a site a gradient or an asymmetry that the structure's symmetry forbids. Where it makes a site's atoms differ, the largest is given. An NQR line leaves out the hyperfine field of that order, which would split it.", "The remaining notes are on the crystal's structure and ground state.", "In our tests on five chlorides and bromides, the gap in r²SCAN with a U was up to 1.5 eV too narrow.", "r²SCAN+U+rVV10 can choose the wrong magnetic order, or give one to a crystal that really has none."], "caution": "The crystal's structure or ground state is in some doubt; see the notes after the results.", "structure": {"cell": {"a": 6.921, "c": 14.003}, "sites": [["Tl", "2b", 0, 0, 0], ["Mn", "2c", "1/3", "2/3", 0.25], ["Sc", "2d", "2/3", "1/3", 0.25], ["Br", "12i", 0.0039, 0.3763, 0.6397]], "relaxed_in": "r²SCAN+U+rVV10 (U = 1.7 eV on Mn)", "starting_structure": "a calculated one from the Alexandria database"}, "values": {"sites": {"Tl": {"Vzz_1e21_V_per_m2": -2.98, "asymmetry": 0.0}, "Mn": {"Vzz_1e21_V_per_m2": -0.123, "asymmetry": 0.0, "isotope": "55Mn", "quadrupole_coupling_size_MHz": 0.978, "highest_NQR_line_MHz": 0.293}, "Sc": {"Vzz_1e21_V_per_m2": -0.188, "asymmetry": 0.0, "isotope": "45Sc", "quadrupole_coupling_size_MHz": 1.0, "highest_NQR_line_MHz": 0.215}, "Br": {"Vzz_1e21_V_per_m2": -12.9, "asymmetry": 0.21, "Vzz_axis": "at 85° to its shortest bond (to Sc)", "isotope": "79Br", "quadrupole_coupling_size_MHz": 96.1, "highest_NQR_line_MHz": 48.4}}}, "ground_state": {"method": "r²SCAN+U+rVV10", "program": "dft", "energy_above_hull_meV_per_atom": 34, "magnetic_order": "antiferromagnetic", "kind_of_order_is_decided_in_this_method": false}, "notes_on_the_results": {"notes": ["By Löwdin's projections, Br's p orbital along the axis of Vzz holds 1.90 electrons, and the two across it 1.78 each on average. These counts move charge from anions to cations, so they compare only between sites with like neighbours, and to about 0.03 electron. In our tests an imbalance of under 0.2 electron followed the gradient poorly.", "The remaining notes are on the crystal's structure and ground state.", "The magnetic order is undecided, since the lowest states are too close to rank with confidence.", "The gap depends on the order: in r²SCAN+U+rVV10 and on the same k-points, another state, with a net moment of 5.0 μB per formula unit, has a gap that is 0.17 eV narrower."]}, "run_times": {"this_property": ["r²SCAN+U+rVV10 single point with electric field gradients (18 atoms, 75 k-points, spin-polarised): 31 s on 16 vCPUs (Intel Xeon).", "r²SCAN+U+rVV10 single point (18 atoms, 75 k-points, spin-polarised): 39 s on 16 vCPUs (Intel Xeon).", "Together these used 19 vCPU-minutes."]}}